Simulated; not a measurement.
{"formula": "Rb3LuSi2O7", "space_group": "P6_3/mmc", "property": "spin–orbit splittings at the band edges", "method": {"name": "r²SCAN with spin–orbit coupling", "program": "dft", "known_error": "In our tests on 11 semiconductors with no atom heavier than tellurium, r²SCAN's split-off energies were typically 5% under the measured ones (in Carrier and Wei, arXiv:cond-mat/0403409), while its gaps are usually too narrow, and its spin splittings have had only one test against measurement (Sakano et al., arXiv:1205.3005)."}, "notes": ["The bands, and so the gap, were made self-consistent with spin–orbit coupling, with no atom moved.", "The crystal has an inversion, which with time reversal keeps every level twofold, so no band's spins are split.", "r²SCAN puts lutetium's filled 4f level too high, so it may form the valence top here or mix into it, where a real crystal's doesn't.", "The remaining notes are on the crystal's structure and ground state.", "The gap in r²SCAN is typically 20 to 30% too narrow, by our tests."], "values": {"r²SCAN_gap_without_the_coupling_eV": 4.38, "r²SCAN_gap_with_the_coupling_eV": 4.38, "valence_top_at": "Γ", "conduction_bottom_at": "Γ", "valence_spin_splitting_meV": 0, "valence_spin_splitting_coefficient_α_eV_Å": 0, "conduction_spin_splitting_meV": 0, "conduction_spin_splitting_coefficient_α_eV_Å": 0}, "structure": {"cell": {"a": 5.817, "c": 13.964}, "sites": [["Rb", "2b", 0, 0, 0.25], ["Rb", "4f", "1/3", "2/3", 0.6001], ["Lu", "2a", 0, 0, 0], ["Si", "4f", "1/3", "2/3", 0.1302], ["O", "2c", "1/3", "2/3", 0.25], ["O", "12k", 0.1801, 0.3602, 0.0935]], "relaxed_in": "r²SCAN", "starting_structure": "a guess, made by putting other elements into another crystal's structure, and relaxing or resizing it with learned potentials"}, "ground_state": {"method": "r²SCAN", "program": "dft", "energy_above_hull_meV_per_atom": 0, "magnetic_order": "none"}, "notes_on_the_results": {"notes": ["Without the coupling, neither edge is a threefold level that lies clear of the other bands, so no split-off energy is given."]}, "run_times": {"this_property": ["r²SCAN+SOC single point with band energies (26 atoms, 32 k-points, with a search for the band edges over many further k-points): 15 s on 16 vCPUs (Intel Xeon)."]}}